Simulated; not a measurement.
{"formula": "CoC2N4H2", "space_group": "Pnnm", "property": "relaxed structure and formation energy", "method": {"name": "r²SCAN", "program": "dft", "known_error": "On compounds other than oxides and halides in our tests, it missed measured formation enthalpies by 0.06 eV per atom and volumes by 1.6% on average. Its competing phases and elements may have used any of our builds. Put on one zero, their energies agreed within 0.13 meV per atom in nine of ten, but about one magnetic run in fifty ended in another state."}, "notes": ["A learned potential took the relaxation's first steps, and DFT finished it. No distortion of lower symmetry was looked for, except any that an order of spins or orbitals brings, so the crystal may be unstable against one.", "The hull is built from a list of measured and predicted phases of these elements, in the same method. Most of those were relaxed by a learned potential and then loosely by DFT, which in a few left the potential's cell as it was.", "In our tests the cohesive energies of 22 transition metals missed by 0.4 eV per atom on average, and a compound carries its elements' errors in proportion.", "The formation energy leaves out zero-point energy, which matters with so much hydrogen, and in our tests those of compounds rich in N–H bonds lay 0.06 to 0.19 eV per atom below their measured enthalpies.", "An organic compound can lie far above the hull and still keep, since its bonds change only over high barriers.", "A label such as N1 counts that element's sites, in the structure's order.", "Our list of phases has no other structure of this formula, so none was compared.", "r²SCAN can choose the wrong magnetic order, or give one to a crystal that really has none."], "caution": "Some of these results are doubtful; see the notes after them.", "structure": {"cell": {"a": 6.581, "b": 8.629, "c": 3.261}, "sites": [["Co", "2a", 0, 0, 0], ["C", "4g", 0.1692, 0.3457, 0], ["N", "4g", 0.0766, 0.2299, 0], ["N", "4g", 0.2823, 0.469, 0], ["H", "4g", 0.1994, 0.5688, 0]], "relaxed_in": "r²SCAN", "before_relaxation": {"source": "a calculated one from the Materials Project", "space_group": "Pnnm", "cell": {"a": 6.687, "b": 8.648, "c": 3.274}, "sites": [["Co", "2a", 0, 0, 0], ["C", "4g", 0.1734, 0.3407, 0], ["N", "4g", 0.0855, 0.2218, 0], ["N", "4g", 0.2825, 0.4653, 0], ["H", "4g", 0.2025, 0.5664, 0]]}}, "values": {"formation_energy_eV_per_atom": 0.058, "energy_above_hull_meV_per_atom": 173, "cohesive_energy_eV_per_atom": 4.81, "band_gap_eV": 0.9, "gap_is_direct": true, "least_direct_gap_eV": 0.9, "density_g_per_cm3": 2.53, "volume_Å3_per_atom": 10.29, "magnetic_order": "ferromagnetic", "kind_of_order_is_decided_in_this_method": true, "net_moment_μB_per_formula_unit": 3.0, "dimensions_of_bonding": 3, "is_polar": false, "nearest_neighbours_Å": {"N–H": 1.02, "C–N": 1.17, "Co–N": 2.05}, "neighbours": {"Co": "6 N (2 at 2.05 and 4 at 2.19 Å) [CoN₆ octahedron, angles 84 to 96°]", "C": "2 N at 1.17 and 1.30 Å (176° apart)", "N1": "1 C at 1.17 Å and 1 Co at 2.05 Å (C–N–Co 163°)", "N2": "1 H at 1.02 Å, 1 C at 1.30 Å and 2 Co at 2.19 Å", "H": "1 N at 1.02 Å, facing 1 N at 2.51 Å (N–H···N 166°)"}, "shortest_distances_of_other_pairs_Å": {"Co–Co": 3.26}, "lowest_mixture_of_other_formulas": [{"formula": "C3H6N6", "space_group": "P2_1/c", "share_of_atoms": 0.556, "formation_energy_eV_per_atom": -0.2}, {"formula": "N2", "space_group": "Pa-3", "share_of_atoms": 0.222, "formation_energy_eV_per_atom": -0.016, "structure_is_from": "the Materials Project"}, {"formula": "C", "share_of_atoms": 0.111}, {"formula": "Co", "share_of_atoms": 0.111}], "energy_above_that_mixture_meV_per_atom": 173}, "measured": ["Measured: volume 10.48 Å³/atom (293 K, diffraction)."], "notes_on_the_results": {"notes": ["Through its 6 N, Co shares edges with 2 Co. That count leaves out C.", "The formation energy is relative to ferromagnetic fcc Co (lower in r²SCAN than its usual form), graphite, N₂ molecules and H₂ molecules.", "The band gap is direct, at Γ. Both edges of the gap belong to the minority spin.", "Without a U, the gap in r²SCAN of a compound with moments on an open d shell can be several times too narrow."]}, "run_times": {"relaxation_and_ground_state": ["r²SCAN single point, 7 runs (18 atoms): from 10 s (120 k-points, light settings) to 29 s (144 k-points, spin-polarised, light settings) on 4 vCPUs (AMD EPYC), summing to 2.4 min.", "r²SCAN single point, 12 runs (spin-polarised): from 8 s (18 atoms, 120 k-points, light settings) to 1.9 min (72 atoms, 96 k-points) on 16 vCPUs (AMD EPYC), summing to 5.4 min.", "r²SCAN relaxation (18 atoms, 120 k-points, spin-polarised, 9 steps): 22 s on 16 vCPUs (AMD EPYC).", "r²SCAN single point with band energies, 2 runs (18 atoms, 384 k-points, spin-polarised): 21 s (bands at 4 k-points) and 31 s (bands at 120 k-points) on 16 vCPUs (AMD EPYC).", "Together these used 1.9 vCPU-hours."]}}